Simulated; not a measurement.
{"formula": "Sr2Rh2Si", "space_group": "C2/c", "property": "electric field gradients and quadrupole couplings", "method": {"name": "r²SCAN", "program": "dft", "known_error": "In our tests on 74 crystals, 83 quadrupole couplings of various elements lay typically 10% from the measured ones, and within 25% four times in five, though small ones can be far off."}, "notes": ["The gradients are for atoms at rest. Vzz is the tensor's principal value of largest size. A coupling is the size of eQVzz/h, for the isotope's tabulated quadrupole moment Q (Stone, IAEA, INDC(NDS)-0833, 2021)."], "caution": "Some of these results are doubtful; see the notes after them.", "values": {"sites": {"Sr": {"Vzz_1e21_V_per_m2": -9.42, "asymmetry": 0.9, "Vzz_axis": "towards a neighbouring Si", "isotope": "87Sr", "quadrupole_coupling_size_MHz": 69.5, "highest_NQR_line_MHz": 10.8}, "Rh": {"Vzz_1e21_V_per_m2": -11.2, "asymmetry": 0.39}, "Si": {"Vzz_1e21_V_per_m2": 3.46, "asymmetry": 0.77}}}, "structure": {"cell": {"a": 10.434, "b": 5.988, "c": 7.383, "beta": 100.96}, "sites": [["Sr", "8f", 0.1487, 0.1233, 0.1441], ["Rh", "8f", 0.1198, 0.3775, 0.51], ["Si", "4e", 0, 0.5712, 0.25]], "relaxed_in": "r²SCAN", "starting_structure": "a calculated one from the Alexandria database"}, "ground_state": {"method": "r²SCAN", "program": "dft", "energy_above_hull_meV_per_atom": 11, "magnetic_order": "none"}, "notes_on_the_results": {"notes": ["At Rh and Si, a coarser mesh of k-points may change the gradient by up to a quarter, or by 0.04 × 10²¹ V/m² where it is small.", "Where the asymmetry is near 1, Vzz's sign and axis say little."]}, "run_times": {"this_property": ["r²SCAN single point with electric field gradients, 2 runs (10 atoms): 27 s (972 k-points) and 35 s (1,944 k-points) on 16 vCPUs (AMD EPYC)."]}}